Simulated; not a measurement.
{"formula": "CaEuCu2As2", "space_group": "P-3m1", "property": "magnetic ground state among collinear orders", "method": {"name": "r²SCAN", "program": "dft", "known_error": "On compounds whose moments are Eu's in our tests, it told rightly whether a magnet has a net moment or is an antiferromagnet in 40 of 65, gave a net moment to 25 of the 51 antiferromagnets, and gave moments to all 6 that have no magnetic order. Its competing phases and elements may have used any of our builds. Put on one zero, their energies agreed within 0.13 meV per atom in nine of ten, but about one magnetic run in fifty ended in another state."}, "notes": ["The moments are spins alone, and a site's is that within a sphere whose radius is about 0.4 of its atom's shortest bond.", "The polarisation is averaged over about 0.1 eV.", "r²SCAN can make the volume of a compound of divalent Eu 5% too small.", "r²SCAN can choose the wrong magnetic order in a metal."], "caution": "Some of these results are doubtful; see the notes after them.", "structure": {"cell": {"a": 4.173, "c": 8.133}, "sites": [["Ca", "1a", 0, 0, 0], ["Eu", "1b", 0, 0, 0.5], ["Cu", "2d", "1/3", "2/3", 0.245], ["As", "2d", "1/3", "2/3", 0.7554]], "relaxed_in": "r²SCAN", "starting_structure": "a calculated one from the Open Quantum Materials Database"}, "values": {"magnetic_order": "ferromagnetic", "kind_of_order_is_decided_in_this_method": false, "net_moment_μB_per_formula_unit": 7.01, "magnetisation_T": 0.67, "site_moments_μB": {"Eu": 6.83}, "spin_polarisation_at_fermi_level_percent": 93, "list_of_orders": [{"order": "parallel spins", "energy_meV_per_magnetic_atom": 0}, {"order": "spins opposed in none of the Eu–Eu pairs at 4.17 Å, none at 7.23 Å and all at 8.13 Å", "energy_meV_per_magnetic_atom": 2.2}, {"order": "spins opposed in 1/3 of the Eu–Eu pairs at 4.17 Å, 2/3 at 7.23 Å and none at 8.13 Å", "energy_meV_per_magnetic_atom": 18.3}, {"order": "spins opposed in 2/3 of the Eu–Eu pairs at 4.17 Å, 2/3 at 7.23 Å and none at 8.13 Å", "energy_meV_per_magnetic_atom": 25}]}, "ground_state": {"method": "r²SCAN", "program": "dft", "energy_above_hull_meV_per_atom": 2}, "notes_on_the_results": {"notes": ["By their coarse meshes of k-points, the list's energies can be several meV off.", "The magnetic order is undecided, since the lowest states are too close to rank with confidence. One of them has opposed spins and no net moment, and the values are for another.", "This is the lowest state found from six collinear starts. The list's distances and energies, per Eu, are from rougher runs with fewer k-points, on the structure relaxed from parallel spins. With the full k-points, and relaxed only where that promised a gain, the best other state lies 2.1 meV per Eu higher. The list leaves out further states, from +26 up.", "It isn't a half-metal: the minority spin has a gap of 0.17 eV, but the Fermi level lies 0.10 eV below it. r²SCAN puts europium's filled 4f states too high, which often closes a gap, and then makes its magnetic order and spin polarisation unreliable. In that functional the crystal's electrons nearly fill whole bands, so the real one may well be a semiconductor."]}}